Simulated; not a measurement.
{"formula": "CsTmZnTe3", "space_group": "Cmcm", "property": "point defect", "of": {"defect": "Cs vacancy"}, "method": {"name": "HSE06 supercell at one k-point, with the atoms held where r²SCAN+rVV10 left them after a search in PBEsol, and corrected for its size", "program": "VASP 6.6.1, with our DFT code for the band gap and the permittivities, and pydefect 0.10.1 for the correction", "known_error": "This sort of defect wasn't checked systematically, but donors' levels deeper than 0.1 eV were 0.3 eV from measured ones on average, and anion vacancies' 0.5 eV."}, "notes": ["Charges from +1 to −1 were calculated, in a supercell of 48 atoms whose images lie 10.6 Å apart. There, at one mean-value k-point, away from Γ, VASP relaxed five defect structures with PBEsol, and then, with r²SCAN+rVV10, the best at each charge that the defect held. A relaxation stops, often at its first step in the second functional, once it is predicted to gain under 4 meV more in the first or 8 meV in the second, and that gain is counted. One that runs out of steps may have up to 50 meV left. The size correction (after Kumagai and Oba) uses a static permittivity of 7.1 to 13.5 by axis.", "A shallow level's depth isn't the hybrid's own, since the model takes its mass and permittivity from the study in r²SCAN.", "The remaining notes are on the crystal's structure and ground state.", "Tm is calculated as trivalent, with its 4f electrons held in the core, so their moment and levels are left out. Its PAW file is pslibrary's, regenerated with an added f projector that was set by agreement with VASP.", "Tm's empty 4f level may really lie below the conduction band, and narrow the gap.", "The gap in r²SCAN+rVV10 is typically 20 to 30% too narrow, by our tests.", "With spin–orbit coupling a gap in r²SCAN+rVV10 is usually too narrow, so it needn't be nearer the real one than the gap without.", "The ground state's values with spin–orbit coupling are our DFT code's without it, plus the changes that VASP finds in r²SCAN, since our DFT code can't add it with our PAW files that hold 4f electrons in the core."], "caution": "Some of these results are doubtful; see the notes after them.", "structure": {"cell": {"a": 4.346, "b": 16.742, "c": 11.509}, "sites": [["Cs", "4c", 0, 0.2549, 0.25], ["Tm", "4a", 0, 0, 0], ["Zn", "4c", 0, 0.5401, 0.25], ["Te", "4c", 0, 0.9419, 0.25], ["Te", "8f", 0, 0.3784, 0.5547]], "relaxed_in": "r²SCAN+rVV10", "starting_structure": "a measured one from the Crystallography Open Database"}, "values": {"host_band_gap_eV": 2.09, "stable_charges": [0, -1], "transition_levels": [{"charges": "0/-1", "above_valence_band_eV": 0.05, "below_conduction_band_eV": 2.04, "kind": "shallow acceptor"}]}, "ground_state": {"method": "r²SCAN+rVV10", "program": "our DFT code", "energy_above_hull_meV_per_atom": 0, "magnetic_order_without_4f_moments": "none"}, "notes_on_the_results": {"notes": ["VASP then ran HSE06 on two of the defect's structures and on the perfect cell, with the atoms held. Those are the states that were stable in r²SCAN or might become so, and the hybrid hasn't tested any other charge. The valence-band top is the perfect cell's highest level, moved by r²SCAN's step from its k-point to the true top, and the gap of 2.1 eV is HSE06's by our DFT code. These values leave out spin–orbit coupling, which narrows the ground state's gap by 0.24 eV. The 4f electrons of Tm are held in the core, so any band edge, level or trapping that they would bring is left out.", "As the Fermi level rises through the gap, the defect's charge goes from 0 to −1. (0/−1) is shallow: no deeper state of its hole was found, and a hydrogen-like model with a calculated band mass of 0.39 free-electron masses binds it by roughly 0.046 eV. No positive state was found to be stable in the gap.", "Counting from the valence-band top, the study from r²SCAN+rVV10's energies, in the same gap, has (0/−1) shallow, about 0.046 eV from the valence-band top by a hydrogen-like model.", "At a charge of −1, its 8 nearest Te (at first 3.81 to 4.07 Å away) move by under 0.05 Å on average, its 2 nearest Zn (at first 4.20 Å away) move by under 0.05 Å on average, and its 2 nearest Cs (at first 4.35 Å away) move about 0.2 Å inwards.", "In HSE06 some of the charge is in a band at a charge of 0, so that state is left out.", "These further numbers aren't settled. A state at a charge of 0 isn't counted, since some of the charge is in a band. If it is counted, then by HSE06's own states, at 0 and −1, (0/−1) lies 0.10 eV above the valence-band top. The energy of so spread a hole depends on the cell. At its one k-point, the perfect crystal's highest filled level lies 0.15 eV below the valence-band top, and the hole gains up to 0.08 eV by exchange with itself.", "The remaining notes are on the crystal's structure and ground state.", "The ground state's band edges weren't searched for again with spin–orbit coupling, so its gap with that may be too wide."]}, "run_times": {"this_property": ["Our DFT code, r²SCAN single point, 2 runs (12 atoms): 7 s (24 k-points) and 13 s (120 k-points) on 4 vCPUs (AMD EPYC).", "Our DFT code, r²SCAN single point with band energies (12 atoms, 24 k-points, bands at 49 k-points): 9 s on 16 vCPUs (Intel Xeon).", "Our DFT code, r²SCAN single point with band energies, 2 runs (12 atoms): 7 s (24 k-points, bands at 8 k-points) and 18 s (81 k-points, bands at 4 k-points) on 4 vCPUs.", "Our DFT code, HSE06 single point with band energies (12 atoms, 24 k-points, bands at 1 k-point): 2.1 min on 16 vCPUs (Intel Xeon).", "Our DFT code, r²SCAN DFPT Γ-point phonons, permittivity and Born charges with their ground state (12 atoms, 48 k-points, 768-point k-mesh for the field's response in a reduced basis): 4.2 min on one H100 GPU.", "pydefect, finite-size charge corrections, 5 runs: 2 to 3 s each on 4 vCPUs (AMD EPYC), summing to 13 s.", "Its runs, timed or not, include those on the perfect crystal, and the semilocal search for the defect's structures."]}}